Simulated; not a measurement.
{"formula": "CoV2Te6", "space_group": "C2/m", "property": "plasma frequency and Fermi velocity", "method": {"name": "r²SCAN+rVV10", "program": "The DFT code and BoltzTraP2 26.3.1", "known_error": "In our tests on 28 metals, its plasma frequencies missed the measured ones by 13% in the median and were mostly too high, most of all in the magnets Fe and FeSn, at 1.7 and 2.6 times the measured."}, "notes": ["BoltzTraP2 interpolated the bands from 2761 irreducible k-points. The sums over the Fermi surface are at 300 K, without spin–orbit coupling. The plasma frequency is Drude's, unscreened. All electrons are taken to have one mean free path λ, which isn't calculated. Correlations that make electrons heavier are left out.", "These are the figures of the magnetic order that is given, and can change much with that order.", "The remaining notes are on the crystal's structure and ground state.", "r²SCAN+rVV10 can give a metal moments that are too large, or that the real one lacks, and can choose the wrong order."], "caution": "The crystal's structure or ground state is in some doubt; see the notes after the results.", "structure": {"cell": {"a": 14.262, "b": 3.629, "c": 8.95, "beta": 103.89}, "sites": [["Co", "2a", 0, 0, 0], ["V", "4i", 0.3151, 0, 0.6413], ["Te", "4i", 0.0375, 0, 0.2924], ["Te", "4i", 0.3216, 0, 0.3462], ["Te", "4i", 0.3709, 0, 0.9587]], "relaxed_in": "r²SCAN+rVV10", "starting_structure": "a calculated one from the Open Quantum Materials Database"}, "values": {"plasma_frequency_eV": 1.95, "rms_fermi_velocity_1e5_m_per_s": 2.67, "resistivity_times_mean_free_path_1e-16_ohm_m2": 40.4, "lowest_plasma_frequency_eV": 1.26, "highest_plasma_frequency_eV": 2.58, "resistivity_times_mean_free_path_along_best_axis_1e-16_ohm_m2": 25.0, "resistivity_times_mean_free_path_along_worst_axis_1e-16_ohm_m2": 88.8}, "ground_state": {"method": "r²SCAN+rVV10", "program": "dft", "energy_above_hull_meV_per_atom": 86, "magnetic_order": "antiferromagnetic", "kind_of_order_is_decided_in_this_method": false}, "notes_on_the_results": {"notes": ["The plasma frequency is 2.58 eV along b, 1.79 at 6° from the normal to the ab plane and 1.26 at 6° from a, with a root mean square of 1.95. On their own k-mesh, these sums have 0.51 states per eV and atom at the Fermi level.", "The resistivity times λ is 25.0 × 10⁻¹⁶ Ω m² along b, 43.2 at 11° from the normal to the ab plane and 88.8 at 11° from a, with a harmonic mean of 40.4.", "The remaining notes are on the crystal's structure and ground state.", "The crystal's relaxation moved far from the starting structure.", "The magnetic order is undecided, since the lowest states are too close to rank with confidence."]}, "run_times": {"this_property": ["r²SCAN+rVV10 single point with band energies, 16 runs (18 atoms, 216 k-points, spin-polarised): from 43 s (bands at 64 k-points) to 5.6 min (bands at 460 k-points) on 16 vCPUs, summing to 51 min.", "BoltzTraP2, band interpolation and Boltzmann transport, 5 runs (18 atoms, 18 bands): from 4 s (137 irreducible k-points) to 37 s (2,761 irreducible k-points) on 4 vCPUs (Intel Xeon), summing to 57 s.", "Together these used 14 vCPU-hours."]}}